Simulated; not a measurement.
{"formula": "SrSc4Si5O17", "space_group": "P2_1/m", "property": "relaxed structure and formation energy", "method": {"name": "r²SCAN", "program": "dft", "known_error": "On oxides and halides in our tests, it missed measured formation enthalpies by 0.07 eV per atom and volumes by 1% on average. Its competing phases and elements may have used one too. Put on one zero, their energies agreed within 0.13 meV per atom in nine of ten, but about one magnetic run in fifty ended in another state."}, "notes": ["A learned potential took the relaxation's first steps, and DFT finished it. No distortion of lower symmetry was looked for, except any that an order of spins or orbitals brings, so the crystal may be unstable against one.", "The hull is built from a list of measured and predicted phases of these elements, in the same method. Most of those were relaxed by a learned potential and then loosely by DFT, which in a few left the potential's cell as it was.", "In our tests the cohesive energies of 22 transition metals missed by 0.4 eV per atom on average, and a compound carries its elements' errors in proportion.", "A label such as Sc1 counts that element's sites, in the structure's order.", "Our list of phases has no other structure of this formula, so none was compared.", "The gap in r²SCAN is typically 20 to 30% too narrow, by our tests."], "values": {"formation_energy_eV_per_atom": -3.41, "energy_above_hull_meV_per_atom": 0, "cohesive_energy_eV_per_atom": 6.73, "band_gap_eV": 5.04, "gap_is_direct": false, "least_direct_gap_eV": 5.15, "density_g_per_cm3": 3.53, "volume_Å3_per_atom": 11.84, "magnetic_order": "none", "dimensions_of_bonding": 3, "is_polar": false, "nearest_neighbours_Å": {"Si–O": 1.61, "Sc–O": 2.06, "Sr–O": 2.53}, "neighbours": {"Sr": "8 O at 2.53 to 2.95 Å [4 more O at 3.52 to 3.61 Å]", "Sc1 and Sc2": "6 O at 2.06 to 2.23 Å", "Si1, Si2 and Si3": "4 O at 1.61 to 1.67 Å [SiO₄ tetrahedron, angles 102 to 117°]", "O1": "2 Si at 1.61 Å (180° apart)", "O2 and O3": "1 Si at 1.61 to 1.62 Å, 2 Sc at 2.17 to 2.23 Å and 1 Sr at 2.69 to 2.73 Å", "O4": "2 Si at 1.63 and 1.67 Å (133° apart) and 1 Sr at 2.95 Å", "O5 and O9": "1 Si at 1.61 Å, 1 Sc at 2.06 Å (Si–O–Sc 131 to 133°) and 1 Sr at 2.53 to 2.62 Å", "O6, O7, O8 and O10": "1 Si at 1.62 to 1.64 Å and 2 Sc at 2.08 to 2.22 Å"}, "shortest_distances_of_other_pairs_Å": {"Si–Si": 3.03, "Sc–Sc": 3.22, "Sr–Si": 3.26, "Sc–Si": 3.28, "Sr–Sc": 3.64}, "lowest_mixture_of_other_formulas": [{"formula": "SrSc2Si3O10", "space_group": "P2_1/m", "share_of_atoms": 0.593, "formation_energy_eV_per_atom": -3.389, "structure_is_by_analogy": true}, {"formula": "Sc2Si2O7", "space_group": "C2/m", "share_of_atoms": 0.407, "formation_energy_eV_per_atom": -3.441, "structure_is_from": "the Materials Project"}], "energy_above_that_mixture_meV_per_atom": 0}, "structure": {"cell": {"a": 5.278, "b": 19.255, "c": 6.565, "beta": 106.56}, "sites": [["Sr", "2e", 0.2322, 0.25, 0.2745], ["Sc", "4f", 0.3042, 0.0381, 0.6124], ["Sc", "4f", 0.3581, 0.6601, 0.0384], ["Si", "2e", 0.0633, 0.25, 0.757], ["Si", "4f", 0.198, 0.0635, 0.0907], ["Si", "4f", 0.234, 0.6328, 0.5154], ["O", "2a", 0, 0, 0], ["O", "2e", 0.3638, 0.25, 0.9084], ["O", "2e", 0.8509, 0.25, 0.8932], ["O", "4f", 0.0239, 0.1833, 0.5979], ["O", "4f", 0.0287, 0.1323, 0.1028], ["O", "4f", 0.092, 0.5595, 0.5352], ["O", "4f", 0.3738, 0.0756, 0.9242], ["O", "4f", 0.3861, 0.0357, 0.3189], ["O", "4f", 0.3896, 0.6707, 0.7339], ["O", "4f", 0.4186, 0.6271, 0.3548]], "relaxed_in": "r²SCAN", "before_relaxation": {"source": "a calculated one from the Materials Project", "space_group": "P2_1/m", "cell": {"a": 5.333, "b": 19.451, "c": 6.633, "beta": 106.57}, "sites": [["Sr", "2e", 0.2326, 0.25, 0.2772], ["Sc", "4f", 0.3037, 0.038, 0.612], ["Sc", "4f", 0.3583, 0.6599, 0.0379], ["Si", "2e", 0.062, 0.25, 0.7583], ["Si", "4f", 0.1976, 0.0633, 0.0905], ["Si", "4f", 0.235, 0.633, 0.5149], ["O", "2a", 0, 0, 0], ["O", "2e", 0.3635, 0.25, 0.9083], ["O", "2e", 0.8502, 0.25, 0.8956], ["O", "4f", 0.0219, 0.1835, 0.599], ["O", "4f", 0.0272, 0.1319, 0.102], ["O", "4f", 0.0921, 0.5595, 0.5331], ["O", "4f", 0.3734, 0.0755, 0.9237], ["O", "4f", 0.3854, 0.0353, 0.3188], ["O", "4f", 0.3891, 0.6709, 0.7339], ["O", "4f", 0.4216, 0.6275, 0.3551]]}}, "notes_on_the_results": {"notes": ["Through its 8 O, Sr shares edges with 4 Sc and 2 Si, and corners with 6 Si. Through its 6 O, Sc1 shares edges with 3 Sc, and corners with 6 Si. Through its 6 O, Sc2 shares edges with 2 Sr and 2 Sc, and corners with 6 Si. Through its 4 O, Si1 shares edges with 2 Sr, and corners with 4 Sc and 2 Si (Si–O–Si 133°). Through its 4 O, Si2 shares corners with 1 Sr, 5 Sc and 1 Si (Si–O–Si 180°). Through its 4 O, Si3 shares corners with 2 Sr, 5 Sc and 1 Si (Si–O–Si 133°).", "The formation energy is relative to fcc Sr (ferromagnetic in r²SCAN, unlike the real metal; the moments lower that metal by about 8 meV per Sr atom), hcp Sc (ferromagnetic in r²SCAN, unlike the real metal; the moments lower that metal by about 40 meV per Sc atom), diamond Si and O₂ molecules.", "The relaxed crystal is itself among the listed phases, one from the Materials Project, and the Materials Project or the COD lists a sample in its space group.", "No moments survive from a start with parallel spins.", "The band gap is indirect, from the zone-boundary point k = (0, 0, 0.5) to the zone-boundary point k = (0.5, 0, −0.5). The least direct gap lies at the zone-boundary point k = (0.5, 0, −0.5). Here k is in the reciprocal axes of the conventional cell."]}, "run_times": {"relaxation_and_ground_state": ["The learned potential PET-MAD, first guess at the structure, which DFT may not use (54 atoms): 22 s on 4 vCPUs (AMD EPYC).", "r²SCAN single point, 2 runs (54 atoms): 23 s (20 k-points, spin-polarised) and 28 s (60 k-points) on 16 vCPUs (AMD EPYC).", "r²SCAN relaxation (54 atoms, 20 k-points, 5 steps): 19 s on 16 vCPUs (AMD EPYC).", "r²SCAN single point with band energies, 2 runs (54 atoms, 20 k-points): 29 s (bands at 26 k-points) and 35 s (bands at 53 k-points) on 16 vCPUs (AMD EPYC).", "Together these used 37 vCPU-minutes."]}}